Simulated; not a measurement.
{"material": "amorphous SiO₂/largely crystalline HfO₂ with an oxide layer of 75% W and 25% Nb", "family": "dipole layers between amorphous silica and largely crystalline hafnia", "design": {"dopant": "W", "codopant": "Nb", "share": 25}, "added_cations_1e14_per_cm2": {"Nb": 1.81, "W": 5.44}, "method": "Learned potentials made this structure. NEP89 quenched the two films, and PET-MAD relaxed them, and then, with every mass set to 25 u, melted the middle of the stack at 5000 K, held it at 3200 K for 4.5 ps, cooled it to 1400 K in 9 ps and then to 100 K, and relaxed it. r²SCAN at 500 eV (PAW, Γ point, dipole correction) then relaxed it for up to 12 steps, towards 0.12 eV/Å. Atoms tagged 0 stayed where the potentials put them, and those tagged 2 moved as one body. The undoped stacks' and crystalline oxides' values were calculated beforehand in the DFT code, with the same PAW files. A threshold shift is the vacuum step of a blank, which is the same stack with a layer of HfO₂, less this stack's.", "check_against_measurements": "This method missed its check: for six elements, differences between mean shifts were 0.32 V off, where 0.25 was allowed and predicting no change gives 0.44. That supports a large change's direction, and not its size. The other quantities are unchecked. No measured shift was compared for Nb. No measured shift was compared for W.", "limits": "There is no silicon channel, gate metal or fixed charge, and the layer was put at the interface by hand. The potentials have no explicit long-range electrostatics. PET-MAD's energies favour large dipoles more than r²SCAN's do, so it probably exaggerates differences between layers. The slab's free faces can set its gap. The melt's height is fixed by an assumed volume for each oxide, which the added thickness mostly repeats.", "note": "This is one small glass. Its step scatters from glass to glass by 0.6 to 1.2 V, depending on the layer, so only the mean of many is a prediction. A state's shares are as the DFT code divides it among the atoms, and another division would give other shares.", "zero_of_the_shifts": "The blank only adds HfO₂ to HfO₂, which should shift nothing, yet its vacuum step lies 0.26 ± 0.05 V from that of the stack with no layer, for an unknown cause. So the zero of these shifts is unsure by about that much, and those from the blank were mostly more negative than the measured ones. This layer's mean shift is negative from the blank and positive from the stack with no layer, so the calculation doesn't show which way it moves a threshold.", "threshold_shift_of_all_cells_V": {"mean": -0.154, "standard_error": 0.077, "cells": 127, "mean_from_the_stack_with_no_layer": 0.11}, "r2SCAN": {"vacuum_step_hafnia_less_silica_eV": -1.855, "slab_gap_eV": 2.972, "highest_filled_state_shares": {"O": 0.95, "Si": 0.0, "Hf": 0.01, "W": 0.01, "Nb": 0.03}, "lowest_empty_state_shares": {"O": 0.38, "Si": 0.0, "Hf": 0.07, "W": 0.55, "Nb": 0.0}, "threshold_shift_V": 0.262, "largest_force_left_eV_per_angstrom": 0.1, "dopants": {"Nb": {"effective_coordination_number": 4.25, "oxygen_bond_angstrom": 1.901, "share_of_its_oxygens_on_Si": 0.0, "share_of_its_oxygens_on_Hf": 0.6}, "W": {"effective_coordination_number": 4.64, "oxygen_bond_angstrom": 1.851, "share_of_its_oxygens_on_Si": 0.1, "share_of_its_oxygens_on_Hf": 0.62}}, "Si_O_Si_bridges": 46, "oxygens_on_one_Si": 4, "O_O_bonds": 0}, "structure_from_the_learned_potentials": {"cell_angstrom": [10.5, 10.5, 31.0], "elements": "O O O Si O O Si O O Si Si Si O O Si Si O Si O Si O Si Si Si O O Si O Si O O O Si Si O O Si O O Si O O Si O O O O O O O O O O Si O Si Si O O Si O O O O O O O O Si O O O O O O O Hf Hf Hf Hf Hf Hf O Hf O Hf O O O O Hf O Hf O O O Hf O O Hf O O O O O O Hf Hf O O O O Hf Hf O O O O O O O O O O Hf O O O O O Hf Hf Hf Hf O Hf O Hf O O O O O Hf O O O O W O O O W W O O O O W W O O O O O O Nb W Nb O O O O O O", "tags": "1001000010000011101111011111001000101000010000101111001100011000011101012112222121111112122211222211221111112121212121112122212122112222121212211111111111111111111111111111111", "positions_angstrom": [[9.66, 1.055, 13.526], [1.394, 6.51, 7.725], [8.62, 4.161, 5.467], [0.465, 6.412, 11.369], [8.257, 10.079, 9.007], [5.277, 7.773, 5.939], [3.845, 8.242, 6.507], [9.301, 0.424, 6.906], [5.013, 8.366, 10.439], [4.896, 7.31, 9.218], [1.675, 0.043, 9.093], [8.517, 4.153, 8.595], [9.757, 8.275, 7.639], [2.667, 0.768, 8.056], [8.322, 9.903, 10.647], [6.998, 2.189, 11.34], [5.677, 2.306, 12.272], [6.628, 7.547, 6.793], [4.293, 5.947, 9.893], [2.708, 0.186, 12.097], [4.043, 2.238, 10.207], [7.388, 7.543, 12.396], [4.367, 3.67, 6.51], [4.632, 8.28, 12.03], [9.788, 9.913, 11.398], [9.859, 5.289, 11.796], [8.339, 4.864, 11.473], [0.499, 7.378, 12.711], [2.022, 5.938, 6.342], [6.277, 7.185, 8.36], [7.758, 8.44, 11.081], [3.202, 4.806, 6.376], [3.911, 0.792, 7.045], [8.727, 9.536, 7.556], [6.544, 2.565, 9.813], [3.847, 7.892, 8.111], [10.309, 10.222, 12.907], [3.892, 2.138, 6.087], [4.679, 3.568, 8.099], [0.535, 7.675, 8.445], [0.061, 2.708, 6.636], [8.04, 3.321, 11.874], [7.195, 4.681, 6.138], [7.486, 8.92, 6.725], [1.434, 8.998, 8.689], [0.747, 5.16, 5.625], [8.502, 7.647, 13.539], [3.81, 9.864, 6.264], [0.091, 7.158, 9.956], [7.526, 0.662, 11.3], [5.972, 8.111, 12.913], [3.138, 1.692, 12.542], [7.202, 4.192, 7.676], [10.064, 4.243, 6.287], [7.281, 5.949, 12.054], [3.46, 5.671, 11.287], [5.148, 2.332, 9.028], [7.341, 6.294, 6.076], [0.371, 0.977, 8.892], [4.175, 2.665, 11.771], [2.303, 0.093, 10.55], [2.702, 7.331, 5.753], [9.688, 4.899, 7.738], [8.979, 2.593, 8.712], [5.714, 4.137, 5.66], [1.862, 5.651, 11.075], [3.89, 4.248, 11.926], [8.196, 4.989, 9.886], [9.943, 1.676, 7.76], [3.756, 6.934, 12.261], [5.21, 1.019, 8.041], [3.89, 9.641, 12.441], [9.978, 0.856, 25.533], [0.768, 4.677, 17.134], [3.121, 0.586, 18.126], [1.229, 3.249, 23.517], [2.982, 4.666, 23.998], [1.229, 2.003, 25.105], [8.235, 7.248, 25.108], [10.207, 5.7, 20.166], [6.481, 4.667, 23.997], [8.224, 2.753, 21.45], [8.515, 4.15, 17.036], [8.246, 8.228, 21.395], [0.509, 7.748, 16.002], [2.973, 0.397, 20.192], [8.32, 6.497, 20.247], [8.24, 8.497, 23.525], [7.109, 8.666, 19.59], [1.231, 5.776, 23.718], [9.982, 9.912, 24.011], [1.233, 8.498, 23.524], [1.204, 3.006, 21.441], [6.502, 7.032, 21.712], [9.985, 8.544, 25.487], [2.98, 8.546, 25.481], [8.23, 2.001, 25.103], [2.979, 3.299, 25.473], [4.387, 9.298, 19.707], [6.508, 5.539, 20.19], [9.98, 3.297, 25.478], [4.73, 0.528, 23.714], [9.82, 6.794, 18.177], [0.135, 10.058, 17.166], [1.319, 9.535, 19.793], [2.955, 9.676, 21.874], [4.825, 8.152, 21.403], [10.12, 0.368, 20.129], [4.732, 5.78, 23.71], [3.104, 4.398, 21.907], [6.478, 3.297, 25.469], [1.342, 4.368, 19.97], [2.979, 9.914, 24.007], [6.322, 0.176, 19.761], [2.985, 6.103, 25.526], [4.755, 6.579, 19.93], [8.233, 0.524, 23.718], [9.967, 4.366, 21.789], [8.123, 0.816, 20.413], [1.39, 6.869, 19.798], [2.98, 0.858, 25.529], [6.698, 2.001, 18.543], [1.228, 0.526, 23.72], [4.728, 3.254, 23.514], [6.48, 9.915, 24.006], [6.384, 9.625, 21.77], [6.482, 6.104, 25.525], [3.008, 7.097, 21.715], [8.236, 3.249, 23.516], [8.233, 5.777, 23.714], [10.074, 0.867, 15.461], [3.014, 5.635, 20.316], [4.729, 2.004, 25.099], [4.734, 7.25, 25.104], [9.981, 6.102, 25.53], [9.982, 4.664, 24.002], [10.015, 1.844, 21.654], [1.232, 7.249, 25.109], [5.016, 7.614, 17.142], [6.483, 8.546, 25.478], [10.141, 7.098, 21.65], [4.732, 8.502, 23.522], [6.478, 0.857, 25.527], [1.3, 8.266, 21.425], [9.49, 8.926, 19.293], [8.96, 6.2, 15.489], [6.313, 1.952, 21.817], [1.473, 1.324, 15.562], [8.08, 7.638, 18.275], [8.389, 1.445, 16.49], [8.084, 3.896, 19.784], [10.048, 3.01, 15.221], [4.34, 9.109, 17.544], [10.111, 4.649, 15.874], [3.986, 9.895, 15.896], [2.504, 8.405, 17.77], [6.362, 4.34, 21.877], [4.165, 2.508, 16.03], [8.249, 2.566, 17.904], [10.123, 7.294, 14.468], [3.12, 1.98, 21.75], [4.738, 1.427, 20.139], [10.106, 9.335, 14.32], [8.007, 8.514, 16.816], [1.335, 1.531, 20.052], [4.718, 4.025, 20.017], [0.632, 8.484, 17.915], [4.773, 2.893, 21.463], [3.168, 1.138, 16.311], [0.532, 5.575, 14.482], [1.415, 10.28, 12.924], [6.968, 6.218, 18.203], [5.823, 10.152, 17.866], [9.71, 1.943, 18.704], [9.988, 9.63, 21.835]]}, "structure_after_r2SCAN": {"cell_angstrom": [10.5, 10.5, 31.0], "elements": "O O O Si O O Si O O Si Si Si O O Si Si O Si O Si O Si Si Si O O Si O Si O O O Si Si O O Si O O Si O O Si O O O O O O O O O O Si O Si Si O O Si O O O O O O O O Si O O O O O O O Hf Hf Hf Hf Hf Hf O Hf O Hf O O O O Hf O Hf O O O Hf O O Hf O O O O O O Hf Hf O O O O Hf Hf O O O O O O O O O O Hf O O O O O Hf Hf Hf Hf O Hf O Hf O O O O O Hf O O O O W O O O W W O O O O W W O O O O O O Nb W Nb O O O O O O", "tags": "1001000010000011101111011111001000101000010000101111001100011000011101012112222121111112122211222211221111112121212121112122212122112222121212211111111111111111111111111111111", "positions_angstrom": [[9.761, 1.274, 13.327], [1.394, 6.51, 7.725], [8.62, 4.161, 5.467], [0.469, 6.448, 11.354], [8.257, 10.079, 9.007], [5.277, 7.773, 5.939], [3.845, 8.242, 6.507], [9.301, 0.424, 6.906], [5.005, 8.375, 10.432], [4.896, 7.31, 9.218], [1.675, 0.043, 9.093], [8.517, 4.153, 8.595], [9.757, 8.275, 7.639], [2.667, 0.768, 8.056], [8.313, 9.933, 10.629], [7.008, 2.216, 11.335], [5.694, 2.339, 12.275], [6.628, 7.547, 6.793], [4.293, 5.955, 9.903], [2.732, 0.205, 12.084], [4.055, 2.247, 10.217], [7.381, 7.586, 12.334], [4.367, 3.67, 6.51], [4.634, 8.293, 12.021], [9.797, 9.962, 11.331], [9.853, 5.357, 11.831], [8.347, 4.901, 11.468], [0.526, 7.513, 12.62], [2.022, 5.938, 6.342], [6.277, 7.185, 8.36], [7.741, 8.467, 11.015], [3.202, 4.806, 6.376], [3.911, 0.792, 7.045], [8.727, 9.536, 7.556], [6.547, 2.577, 9.807], [3.847, 7.892, 8.111], [10.329, 10.371, 12.804], [3.892, 2.138, 6.087], [4.679, 3.568, 8.099], [0.535, 7.675, 8.445], [0.061, 2.708, 6.636], [8.045, 3.357, 11.857], [7.195, 4.681, 6.138], [7.486, 8.92, 6.725], [1.434, 8.998, 8.689], [0.747, 5.16, 5.625], [8.539, 7.784, 13.41], [3.81, 9.864, 6.264], [0.077, 7.152, 9.937], [7.524, 0.684, 11.307], [5.983, 8.147, 12.891], [3.166, 1.702, 12.556], [7.202, 4.192, 7.676], [10.064, 4.243, 6.287], [7.279, 5.986, 12.036], [3.462, 5.687, 11.296], [5.148, 2.332, 9.028], [7.341, 6.294, 6.076], [0.371, 0.977, 8.892], [4.19, 2.686, 11.777], [2.322, 0.109, 10.54], [2.702, 7.331, 5.753], [9.688, 4.899, 7.738], [8.979, 2.593, 8.712], [5.714, 4.137, 5.66], [1.862, 5.677, 11.092], [3.886, 4.263, 11.933], [8.225, 5.011, 9.88], [9.943, 1.676, 7.76], [3.766, 6.948, 12.272], [5.21, 1.019, 8.041], [3.901, 9.656, 12.43], [9.884, 1.18, 25.282], [0.708, 4.78, 17.051], [3.094, 0.955, 17.887], [1.135, 3.573, 23.267], [2.887, 4.99, 23.748], [1.135, 2.327, 24.854], [8.141, 7.572, 24.858], [10.106, 6.03, 19.923], [6.387, 4.991, 23.747], [8.148, 3.086, 21.204], [8.418, 4.444, 16.805], [8.163, 8.562, 21.147], [0.544, 8.02, 15.873], [2.9, 0.739, 19.942], [8.226, 6.832, 20.011], [8.146, 8.821, 23.275], [7.05, 8.997, 19.331], [1.136, 6.1, 23.467], [9.888, 10.236, 23.76], [1.138, 8.822, 23.274], [1.123, 3.333, 21.19], [6.406, 7.361, 21.457], [9.891, 8.868, 25.237], [2.886, 8.87, 25.23], [8.136, 2.325, 24.852], [2.884, 3.623, 25.223], [4.339, 9.651, 19.453], [6.417, 5.868, 19.942], [9.885, 3.621, 25.228], [4.636, 0.852, 23.464], [9.748, 7.077, 17.964], [0.086, 10.366, 17.007], [1.247, 9.883, 19.571], [2.882, 9.997, 21.622], [4.734, 8.489, 21.152], [10.038, 0.707, 19.871], [4.638, 6.104, 23.459], [3.014, 4.725, 21.657], [6.384, 3.621, 25.218], [1.251, 4.726, 19.763], [2.884, 10.238, 23.757], [6.245, 0.501, 19.486], [2.891, 6.427, 25.276], [4.663, 6.921, 19.679], [8.138, 0.848, 23.468], [9.856, 4.678, 21.545], [8.042, 1.12, 20.164], [1.299, 7.229, 19.534], [2.886, 1.182, 25.279], [6.6, 2.327, 18.301], [1.134, 0.85, 23.47], [4.634, 3.578, 23.264], [6.386, 10.239, 23.756], [6.299, 9.943, 21.522], [6.388, 6.428, 25.275], [2.912, 7.422, 21.472], [8.142, 3.573, 23.266], [8.139, 6.101, 23.464], [10.043, 1.135, 15.285], [2.928, 5.978, 20.075], [4.635, 2.328, 24.848], [4.639, 7.574, 24.854], [9.887, 6.426, 25.28], [9.888, 4.988, 23.752], [9.935, 2.162, 21.401], [1.138, 7.573, 24.859], [4.953, 7.957, 16.829], [6.389, 8.87, 25.228], [10.06, 7.414, 21.413], [4.637, 8.826, 23.272], [6.384, 1.181, 25.277], [1.204, 8.6, 21.182], [9.436, 9.203, 19.088], [9.002, 6.445, 15.383], [6.241, 2.284, 21.594], [1.424, 1.654, 15.374], [8.02, 7.942, 18.038], [8.316, 1.698, 16.273], [7.985, 4.234, 19.553], [9.958, 3.26, 15.024], [4.285, 9.444, 17.279], [10.106, 4.863, 15.743], [3.92, 10.24, 15.644], [2.477, 8.764, 17.588], [6.267, 4.671, 21.63], [4.124, 2.876, 15.785], [8.156, 2.856, 17.646], [10.144, 7.513, 14.351], [3.041, 2.306, 21.51], [4.674, 1.759, 19.91], [10.007, 9.542, 14.214], [7.986, 8.811, 16.573], [1.261, 1.872, 19.804], [4.632, 4.347, 19.772], [0.598, 8.78, 17.739], [4.7, 3.214, 21.217], [3.141, 1.501, 16.07], [0.592, 5.8, 14.441], [1.43, 10.305, 12.896], [6.878, 6.552, 17.961], [5.78, 10.474, 17.597], [9.624, 2.286, 18.477], [9.904, 9.956, 21.59]]}, "run_times": ["melt and quench of 2 cells with the learned potential PET-MAD, 64 runs (175 atoms): 2,221 to 6,387 s each on 4 vCPUs (AMD EPYC, Intel Xeon).", "r²SCAN relaxation, 128 runs (175 atoms): 112 to 1,471 s each on 16 vCPUs (AMD EPYC, Intel Xeon).", "HSE06 single point, 4 runs (175 atoms): 628 to 1,194 s each on 16 vCPUs (AMD EPYC, Intel Xeon)."]}